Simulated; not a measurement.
{"formula": "ZrPtZn", "space_group": "Cmcm", "property": "orbital make-up of the electronic states", "method": {"name": "r²SCAN, with Löwdin's projections of the states", "program": "our DFT code", "known_error": "In our tests on 61 crystals, our DFT code and VASP agreed within 0.05 eV on a centre and 1 point on a share nine times in ten, but another choice of orbitals often changes a share by 10 to 60% of itself, and typically moves a centre by 0.1 eV, or by 0.3 for an early metal's d and 0.7 for a metal's p."}, "notes": ["Our DFT code projects the states on free atoms' orbitals, made orthogonal by Löwdin's method, and our own script averages over energy, so counts and shares are approximate.", "A shell's centre is the mean energy of the middle 80% of its filled states, over all its element's atoms, and its marks are the means around their 10% and 90% points. Its count includes its share of the bonds, so a formally empty shell has one too.", "In our tests against measurement (in arXiv:1505.05245 and arXiv:2007.11150), r²SCAN put the d states of Zn and Cd 1.6 to 3.2 eV too high.", "Energies are from the Fermi level, and states are counted down to −12 eV, or −17 for Zr 4d and Zn 3d. A shell may have gaps between its marks, so its centre is a mean and needn't be a level. Weight in a distant band can pull a mark far out, and the centre too.", "Densities of states are of both spins, and are converged to about 5%, except beside narrow peaks and in dips. Those at the Fermi level are averaged over about 0.1 eV, so beside a steep edge they take in its tail.", "The rest of the states lies in shells that aren't named, such as most elements' outer s, or in no orbital, as between the atoms. Most metals' empty p shells aren't projected on, so their neighbours' counts and shares take in part of that weight.", "These states are calculated without spin–orbit coupling, which would split Pt 5d."], "structure": {"cell": {"a": 4.325, "b": 9.116, "c": 5.29}, "sites": [["Zr", "4c", 0, 0.2972, 0.25], ["Pt", "4c", 0, 0.6083, 0.25], ["Zn", "4a", 0, 0, 0]], "relaxed_in": "r²SCAN", "starting_structure": "a calculated one, made by putting other elements into a structure from the Materials Project or the Crystallography Open Database and relaxing it with the learned potential PET-OMat"}, "values": {"filled_shells": {"Zr 4d": {"electrons_per_atom": 3.2, "centre_eV": -2.76, "lower_mark_eV": -5.9, "upper_mark_eV": -0.4}, "Pt 5d": {"electrons_per_atom": 8.9, "centre_eV": -4.17, "lower_mark_eV": -5.6, "upper_mark_eV": -2.9}, "Zn 3d": {"electrons_per_atom": 10.0, "centre_eV": -7.56, "lower_mark_eV": -7.9, "upper_mark_eV": -6.9}}, "states_at_the_fermi_level_per_eV_per_atom": 0.53, "mean_states_per_eV_per_atom_in_ranges_from_the_fermi_level": {"−1.5 to 0 eV": 0.46, "−0.3 to 0 eV": 0.49, "0 to 0.3 eV": 0.48, "0 to 1.5 eV": 0.61}, "shares_at_the_fermi_level_percent": {"Zr 4d": 57, "Pt 5d": 11, "Zn 3d": 1, "the rest": 31}, "states_at_the_fermi_level_per_eV_per_atom_of_its_element": {"Zr 4d": 0.91, "Pt 5d": 0.18, "Zn 3d": 0.01}}, "ground_state": {"method": "r²SCAN", "program": "our DFT code", "energy_above_hull_meV_per_atom": 0, "magnetic_order": "none"}, "notes_on_the_results": {"notes": ["Within 1.5 eV of the Fermi level the density of states, per eV and atom and averaged over about 0.1 eV, is highest (0.89) at +1.25 eV. Within 1.5 eV of the Fermi level it is lowest (0.31) at −1.40 eV."]}, "run_times": {"this_property": ["Our DFT code, r²SCAN single point with density of states (6 atoms, 567 k-points, 3,757-point k-mesh for the density of states): 21 s on 16 vCPUs (AMD EPYC)."]}}